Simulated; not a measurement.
{"formula": "InTa(PO4)2(SO4)", "space_group": "Cc", "property": "Bader charges", "method": {"name": "r²SCAN, with Bader's analysis of the density", "program": "our DFT code", "known_error": "In our tests on over 100 crystals, our DFT code's and VASP's mean charges of an element differed by 0.01 e in the median, and by about 0.3 e at most, in perchlorates, where our DFT code's match a calculation with all the electrons."}, "notes": ["Sites are numbered by element in the order of the structure's list, and are given only where an element's atoms differ by 0.05 e or more.", "A Bader charge is not an oxidation state: in a salt it's usually smaller, and in an alloy it also counts how the atoms share the space.", "Our own script averages the atoms' charges, and gives any maximum of the density on a bond between two like atoms of a non-metal or metalloid to those atoms.", "The values leave out spin–orbit coupling.", "The remaining notes are on the crystal's structure and ground state.", "In a wide-gap oxide of Ti, V, Nb, Ta, Mo or W, the gap in r²SCAN is typically 0 to 15% below the measured edge of absorption, by our tests."], "caution": "The crystal's structure or ground state is in some doubt; see the notes after the results.", "values": {"mean_charges_e": {"In": 2.19, "Ta": 3.15, "P": 3.91, "S": 4.16, "O": -1.44}, "charges_of_unlike_sites_e": {"O1": -1.51, "O2": -1.51, "O3": -1.44, "O4": -1.4, "O5": -1.42, "O6": -1.4, "O7": -1.4, "O8": -1.39, "O9": -1.4, "O10": -1.42, "O11": -1.51, "O12": -1.51}, "mean_basin_volumes_Å3": {"In": 11.4, "Ta": 9.1, "P": 2.8, "S": 3.4, "O": 16.4}}, "structure": {"cell": {"a": 14.635, "b": 8.496, "c": 9.374, "beta": 121.42}, "sites": [["In", "4a", 0.0069, 0.2463, 0.0179], ["Ta", "4a", 0.2061, 0.2586, 0.6148], ["P", "4a", 0.1078, 0.4658, 0.8152], ["P", "4a", 0.4628, 0.3917, 0.8137], ["S", "4a", 0.2503, 0.0971, 0.3188], ["O", "4a", 0.0242, 0.4351, 0.1765], ["O", "4a", 0.0646, 0.3398, 0.8747], ["O", "4a", 0.0559, 0.1979, 0.4676], ["O", "4a", 0.1796, 0.2073, 0.1891], ["O", "4a", 0.1889, 0.4276, 0.4662], ["O", "4a", 0.1786, 0.3861, 0.7544], ["O", "4a", 0.2391, 0.1082, 0.4679], ["O", "4a", 0.2198, 0.0679, 0.7569], ["O", "4a", 0.3599, 0.122, 0.363], ["O", "4a", 0.3593, 0.2899, 0.7534], ["O", "4a", 0.4443, 0.4489, 0.3622], ["O", "4a", 0.4864, 0.4011, 0.6762]], "relaxed_in": "r²SCAN", "starting_structure": "a calculated one from the Materials Project"}, "ground_state": {"method": "r²SCAN", "program": "our DFT code", "energy_above_hull_meV_per_atom": 40, "magnetic_order": "none"}, "notes_on_the_results": {"notes": ["The basins leave out 9% of the cell, where the density is under 0.001 electrons per bohr³.", "The remaining notes are on the crystal's structure and ground state.", "The crystal's relaxation moved far from the starting structure."]}, "run_times": {"this_property": ["Our DFT code, r²SCAN single point with Bader charges (34 atoms, 84 k-points): 41 s on 16 vCPUs (AMD EPYC)."]}}